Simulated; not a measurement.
{"formula": "BaCaPd2", "space_group": "R-3m", "property": "Bader charges", "method": {"name": "r²SCAN, with Bader's analysis of the density", "program": "our DFT code", "known_error": "In our tests on over 100 crystals, our DFT code's and VASP's mean charges of an element differed by 0.01 e in the median, and by about 0.3 e at most, in perchlorates, where our DFT code's match a calculation with all the electrons."}, "notes": ["A Bader charge is not an oxidation state: in a salt it's usually smaller, and in an alloy it also counts how the atoms share the space.", "Our own script averages the atoms' charges, and gives any maximum of the density on a bond between two like atoms of a non-metal or metalloid to those atoms.", "Electrons between the atoms, as in an electride, count as an atom's unless the density has a maximum there."], "values": {"mean_charges_e": {"Ba": 1.2, "Ca": 1.3, "Pd": -1.25}, "mean_basin_volumes_Å3": {"Ba": 29.6, "Ca": 14.9, "Pd": 33.4}}, "structure": {"cell": {"a": 4.852, "c": 16.389}, "sites": [["Ba", "3a", 0, 0, 0], ["Ca", "3b", 0, 0, 0.5], ["Pd", "6c", 0, 0, 0.2074]], "relaxed_in": "r²SCAN", "starting_structure": "a calculated one from the Alexandria database"}, "ground_state": {"method": "r²SCAN", "program": "our DFT code", "energy_above_hull_meV_per_atom": 93, "magnetic_order": "none"}, "run_times": {"this_property": ["Our DFT code, r²SCAN single point with Bader charges (4 atoms, 1,936 k-points): 29 s on 4 vCPUs (Intel Xeon)."]}}